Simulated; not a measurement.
{"formula": "La2Ag4GaAl3", "space_group": "P-4m2", "property": "electric field gradients and quadrupole couplings", "method": {"name": "r²SCAN", "program": "dft", "known_error": "In our tests on 74 crystals, 83 quadrupole couplings of various elements lay typically 10% from the measured ones, and within 25% four times in five, though small ones can be far off."}, "notes": ["The gradients are for atoms at rest. Vzz is the tensor's principal value of largest size. A coupling is the size of eQVzz/h, for the isotope's tabulated quadrupole moment Q (Stone, IAEA, INDC(NDS)-0833, 2021). A site's number counts its element's sites in the structure's order."], "caution": "Some of these results are doubtful; see the notes after them.", "structure": {"cell": {"a": 4.453, "c": 10.748}, "sites": [["La", "2g", 0, 0.5, 0.2534], ["Ag", "1a", 0, 0, 0], ["Ag", "1b", 0.5, 0.5, 0], ["Ag", "2g", 0, 0.5, 0.6305], ["Ga", "1c", 0.5, 0.5, 0.5], ["Al", "1d", 0, 0, 0.5], ["Al", "2g", 0, 0.5, 0.8697]], "relaxed_in": "r²SCAN", "starting_structure": "a calculated one from the Alexandria database"}, "values": {"sites": {"La": {"Vzz_1e21_V_per_m2": 5.43, "asymmetry": 0.29, "isotope": "139La", "quadrupole_coupling_size_MHz": 27.1, "highest_NQR_line_MHz": 5.75}, "Ag1": {"Vzz_1e21_V_per_m2": -2.94, "asymmetry": 0.0}, "Ag2": {"Vzz_1e21_V_per_m2": -3.09, "asymmetry": 0.0}, "Ag3": {"Vzz_1e21_V_per_m2": 1.52, "asymmetry": 0.04}, "Ga": {"Vzz_1e21_V_per_m2": -3.78, "asymmetry": 0.0, "isotope": "69Ga", "quadrupole_coupling_size_MHz": 15.6, "highest_NQR_line_MHz": 7.82}, "Al1": {"Vzz_1e21_V_per_m2": -1.74, "asymmetry": 0.0, "Vzz_axis": "along c", "isotope": "27Al", "quadrupole_coupling_size_MHz": 6.18, "highest_NQR_line_MHz": 1.85}, "Al2": {"Vzz_1e21_V_per_m2": 0.32, "asymmetry": 0.02, "Vzz_axis": "along c (towards a neighbouring Ag)", "isotope": "27Al", "quadrupole_coupling_size_MHz": 1.12, "highest_NQR_line_MHz": 0.337}}}, "ground_state": {"method": "r²SCAN", "program": "dft", "energy_above_hull_meV_per_atom": 62, "magnetic_order": "none"}, "notes_on_the_results": {"notes": ["At Al2, a coarser mesh of k-points changes the gradient by 8%.", "By Löwdin's projections, Al1's p orbital along the axis of Vzz holds 0.90 electrons, and the two across it 0.73 each on average; Al2's p orbital along the axis of Vzz holds 0.84 electrons, and the two across it 0.88 each on average. These counts move charge from anions to cations, so they compare only between sites with like neighbours, and to about 0.03 electron. In our tests an imbalance of under 0.2 electron followed the gradient poorly.", "At La, Ag1, Ag2, Ag3 and Ga, a coarser mesh of k-points may change the gradient by up to a quarter, or by 0.04 × 10²¹ V/m² where it is small."]}, "run_times": {"this_property": ["r²SCAN single point with electric field gradients (10 atoms, 1,960 k-points): 32 s on 16 vCPUs (AMD EPYC).", "r²SCAN single point with electric field gradients (10 atoms, 864 k-points): 38 s on 4 vCPUs (AMD EPYC).", "r²SCAN single point (10 atoms, 384 k-points): 29 s on 4 vCPUs (AMD EPYC).", "Together these used 13 vCPU-minutes."]}}